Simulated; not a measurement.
{"formula": "SrZn4", "space_group": "I4/mmm", "property": "electric field gradients and quadrupole couplings", "method": {"name": "r²SCAN", "program": "dft", "known_error": "In our tests on 74 crystals, 83 quadrupole couplings of various elements lay typically 10% from the measured ones, and within 25% four times in five, though small ones can be far off."}, "notes": ["The gradients are for atoms at rest. Vzz is the tensor's principal value of largest size. A coupling is the size of eQVzz/h, for the isotope's tabulated quadrupole moment Q (Stone, IAEA, INDC(NDS)-0833, 2021). A site's number counts its element's sites in the structure's order."], "caution": "Some of these results are doubtful; see the notes after them.", "values": {"sites": {"Sr": {"Vzz_1e21_V_per_m2": 1.17, "asymmetry": 0.0, "isotope": "87Sr", "quadrupole_coupling_size_MHz": 8.66, "highest_NQR_line_MHz": 1.44}, "Zn1": {"Vzz_1e21_V_per_m2": -0.26, "asymmetry": 0.0, "Vzz_axis": "along c", "isotope": "67Zn", "quadrupole_coupling_size_MHz": 0.781, "highest_NQR_line_MHz": 0.234}, "Zn2": {"Vzz_1e21_V_per_m2": 0.43, "asymmetry": 0.0, "Vzz_axis": "along c (towards a neighbouring Zn)", "isotope": "67Zn", "quadrupole_coupling_size_MHz": 1.28, "highest_NQR_line_MHz": 0.384}}}, "structure": {"cell": {"a": 4.36, "c": 10.539}, "sites": [["Sr", "2a", 0, 0, 0], ["Zn", "4d", 0, 0.5, 0.25], ["Zn", "4e", 0, 0, 0.3769]], "relaxed_in": "r²SCAN", "starting_structure": "a calculated one from the Open Quantum Materials Database"}, "ground_state": {"method": "r²SCAN", "program": "dft", "energy_above_hull_meV_per_atom": 18, "magnetic_order": "none"}, "notes_on_the_results": {"notes": ["At Zn1, a coarser mesh of k-points changes the gradient by 25%.", "At Sr, a coarser mesh of k-points may change the gradient by up to a quarter, or by 0.04 × 10²¹ V/m² where it is small."]}, "run_times": {"this_property": ["r²SCAN single point with electric field gradients, 2 runs (5 atoms): 15 s (1,944 k-points) and 27 s (4,000 k-points) on 4 vCPUs (AMD EPYC)."]}}